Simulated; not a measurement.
{"material": "monolayer PbI₂ on AuAl₂(111)", "family": "contacts to monolayer semiconductors", "design": {"channel": "PbI2", "contact": "AuAl2", "face": null}, "system": "monolayer PbI₂ on AuAl₂(111)", "channel": "PbI₂", "contact": "AuAl₂", "contact_structure": "fluorite", "contact_face": "(111)", "method": "One unstrained sheet on a slab of the contact, relaxed in r²SCAN+rVV10 by our DFT code, with 0.1 eV of Gaussian smearing, from a structure that the learned potential PET-MAD had chosen and relaxed. The Fermi level and the electrostatic potential are from r²SCAN+rVV10 single points in our DFT code. The work of separation is from r²SCAN+rVV10 single points on the whole and its two parts, in our DFT code. The free sheet's HSE06 band edges, from our DFT code, with spin–orbit shifts from HSE06 runs with and without the coupling in our DFT code, are placed by the electrostatic potential at the sheet's innermost atoms. The values are the cells' weighted mean. The check against measurements used spin–orbit shifts from r²SCAN+rVV10 in VASP, and wasn't repeated with the shifts that are used here.", "check_against_measurements": {"summary": "Against published spectra of 18 monolayers on clean conductors (such as those of Bruix et al.), hole barriers were 0.20 eV off (root mean square, and 0.64 at worst), and the change from one channel to another 0.13 eV off, while three monolayer transistors' electron barriers (Xing et al. and Liu et al.) were 0.16 to 0.63 eV under the calculated ones. The change from one contact to another is much less sure: in those spectra it was 0.23 eV off, no better than predicting no change (0.20), and in devices, mostly of thicker flakes that were calculated as one sheet, it was 0.34 eV off against 0.42, a gain that rests on one laboratory's series, with only 5 of 14 large calculated changes measured at half their size or more. One more measured contact gave no result, as its relaxation didn't settle. A later comparison, with one spectrum each of MoSSe, WSSe, PtTe₂, phosphorene, arsenene and PbI₂ (such as that of Sakano et al.), was worse: their hole barriers were 0.38 eV off (0.73 for phosphorene), and a change of channel 0.41 eV, against 0.73 for predicting none. Beyond those, only the dichalcogenides of Mo and W, PtSe₂, InSe and GaSe were compared. The other properties, the metallic compounds and most of the other contacts weren't.", "properties": {"electron barrier": {"bar": "missed, with an error of 0.23 eV in a change of contact in spectra, against 0.20 for predicting no change, though it met the bar in devices and, over all the spectra, for a change of channel", "least_change_taken_as_resolved": "0.45 eV"}, "hole barrier": {"bar": "missed, with an error of 0.23 eV in a change of contact in spectra, against 0.20 for predicting no change, though it met the bar in devices and, over all the spectra, for a change of channel", "least_change_taken_as_resolved": "0.45 eV"}}, "failed": {"a barrier's change between two contacts, against spectra": "an error in a change of 0.23 eV, against a bar of 0.40 and 0.20 for predicting no change, though it beat that against devices"}}, "limits": "This is an ideal, clean and static contact to an undoped sheet, unlike a metal that is evaporated straight onto one. The free sheet's edges are moved rigidly, which leaves out the contact's screening of the gap and the mixing of their states. Barriers read from transistors can be far lower. Only pure Fe, Co and Ni have spin, and no charge density wave is looked for, though a contact's free top layer can relax into one. The sheet can shift one thin slab's work function by up to about 0.3 eV.", "caution": "Some of these results are doubtful; see the notes after them.", "definitions": "The electron barrier is the sheet's conduction edge less the Fermi level, and the hole barrier the Fermi level less its valence edge. The spacing is between the two facing planes of atoms. The work of separation parts the two without letting either relax.", "free_sheet": {"structure": "1T", "lattice_A": [4.556, 4.556], "ionisation_energy_eV": 6.732, "electron_affinity_eV": 4.278}, "values": {"electron_barrier_eV": -0.264, "hole_barrier_eV": 2.718, "work_function_of_slab_underside_eV": 4.364, "vacuum_level_change_on_adding_sheet_eV": -0.376, "rigid_work_of_separation_J_per_m2": 0.276, "spacing_between_outer_planes_A": 3.145}, "cells": [{"contact_thickness": "9 planes", "contact_strains": [0.0324, 0.0324], "area_A2": 215.69, "weight": 0.5, "values": {"electron_barrier_eV": -0.351, "hole_barrier_eV": 2.805, "work_function_of_slab_underside_eV": 4.279, "vacuum_level_change_on_adding_sheet_eV": -0.371, "rigid_work_of_separation_J_per_m2": 0.284, "spacing_between_outer_planes_A": 3.132}, "largest_force_eV_per_A": 0.024, "structure_from_learned_potential": {"cell_A": [[0.0, 15.782, 0.0], [-13.667, -7.891, 0.0], [0.0, 0.0, 28.898]], "symbols": ["I", "Pb", "I", "I", "Pb", "I", "I", "Pb", "I", "I", "Pb", "I", "I", "Pb", "I", "I", "Pb", "I", "I", "Pb", "I", "I", "Pb", "I", "I", "Pb", "I", "I", "Pb", "I", "I", "Pb", "I", "I", "Pb", "I", "Al", "Al", "Al", "Al", "Al", "Al", "Al", "Al", "Al", "Al", "Al", "Al", "Al", "Au", "Au", "Au", "Au", "Au", "Au", "Au", "Au", "Au", "Au", "Au", "Au", "Au", "Al", "Al", "Al", "Al", "Al", "Al", "Al", "Al", "Al", "Al", "Al", "Al", "Al", "Al", "Al", "Al", "Al", "Al", "Al", "Al", "Al", "Al", "Al", "Al", "Al", "Al", "Au", "Au", "Au", "Au", "Au", "Au", "Au", "Au", "Au", "Au", "Au", "Au", "Au", "Al", "Al", "Al", "Al", "Al", "Al", "Al", "Al", "Al", "Al", "Al", "Al", "Al", "Al", "Al", "Al", "Al", "Al", "Al", "Al", "Al", "Al", "Al", "Al", "Al", "Al", "Au", "Au", "Au", "Au", "Au", "Au", "Au", "Au", "Au", "Au", "Au", "Au", "Au", "Al", "Al", "Al", "Al", "Al", "Al", "Al", "Al", "Al", "Al", "Al", "Al", "Al"], "positions_A": [[-21.389, 0.007, 21.782], [-21.406, 2.606, 19.91], [-19.202, 1.296, 17.924], [-16.79, -0.037, 21.854], [-16.816, 2.503, 19.905], [-14.549, 1.144, 17.983], [-19.067, 3.904, 21.76], [-19.042, 6.517, 19.864], [-16.78, 5.095, 17.89], [-21.258, 7.774, 21.791], [-21.288, 10.445, 19.949], [-18.922, 9.164, 17.926], [-14.562, 3.806, 21.786], [-14.499, 6.456, 19.893], [-12.227, 5.038, 18.011], [-16.766, 7.782, 21.773], [-16.72, 10.458, 19.922], [-14.466, 9.052, 17.964], [-18.987, 11.809, 21.804], [-19.063, 14.42, 19.943], [-16.779, 13.117, 18.044], [-9.928, 3.795, 21.794], [-9.99, 6.482, 19.962], [-7.673, 5.207, 18.097], [-12.312, 7.768, 21.819], [-12.265, 10.456, 19.956], [-10.026, 9.127, 18.059], [-14.518, 11.752, 21.898], [-14.504, 14.362, 19.985], [-12.241, 13.075, 18.034], [-9.984, 11.754, 21.852], [-9.974, 14.385, 19.946], [-7.664, 13.18, 17.898], [-12.188, 15.652, 21.881], [-12.248, 18.255, 19.948], [-9.882, 17.02, 18.071], [-0.019, 0.016, 14.884], [-1.052, 4.234, 14.883], [-4.221, 1.189, 14.918], [-7.373, -1.856, 14.93], [-10.519, -4.86, 14.884], [-2.097, 8.48, 14.895], [-5.243, 5.433, 14.841], [-8.435, 2.39, 14.84], [-11.588, -0.632, 14.878], [-3.165, 12.741, 14.917], [-6.288, 9.698, 14.917], [-9.464, 6.677, 14.829], [-12.645, 3.641, 14.864], [-3.504, 3.598, 14.317], [-4.533, 7.85, 14.31], [-7.715, 4.822, 14.304], [-10.908, 1.808, 14.308], [-0.36, 6.652, 14.326], [-5.605, 12.114, 14.322], [-8.736, 9.099, 14.312], [-11.923, 6.092, 14.302], [-1.415, 10.923, 14.317], [-6.695, 0.563, 14.311], [-9.833, -2.445, 14.324], [-12.96, -5.458, 14.316], [-2.468, -0.607, 14.322], [-1.75, 1.805, 13.528], [-2.792, 6.034, 13.524], [-5.957, 2.985, 13.534], [-9.143, -0.03, 13.534], [-12.273, -3.04, 13.517], [-3.86, 10.302, 13.546], [-6.991, 7.274, 13.539], [-10.19, 4.24, 13.532], [-13.354, 1.196, 13.526], [-4.918, -1.237, 13.554], [-8.054, -4.246, 13.54], [-11.208, 8.519, 13.528], [-0.724, 13.358, 13.544], [-11.915, 6.07, 11.712], [-12.966, -5.463, 11.712], [-2.453, -0.607, 11.712], [-5.607, 12.14, 11.712], [-8.761, 9.105, 11.712], [-0.35, 6.677, 11.712], [-3.504, 3.642, 11.712], [-6.658, 0.607, 11.712], [-9.812, -2.428, 11.712], [-1.402, 10.926, 11.712], [-4.556, 7.891, 11.712], [-7.71, 4.856, 11.712], [-10.864, 1.821, 11.712], [-1.752, 1.821, 10.937], [-2.804, 6.07, 10.937], [-5.958, 3.035, 10.937], [-9.112, 0.0, 10.937], [-12.265, -3.035, 10.937], [-3.855, 10.319, 10.937], [-7.009, 7.284, 10.937], [-10.163, 4.249, 10.937], [-13.317, 1.214, 10.937], [-4.906, -1.214, 10.937], [-8.06, -4.249, 10.937], [-11.214, 8.498, 10.937], [-0.701, 13.354, 10.937], [0.0, 0.0, 10.128], [-1.051, 4.249, 10.128], [-4.205, 1.214, 10.128], [-7.359, -1.821, 10.128], [-10.513, -4.856, 10.128], [-2.103, 8.498, 10.128], [-5.257, 5.463, 10.128], [-8.411, 2.428, 10.128], [-11.564, -0.607, 10.128], [-3.154, 12.747, 10.128], [-6.308, 9.712, 10.128], [-9.462, 6.677, 10.128], [-12.616, 3.642, 10.128], [-10.163, 4.249, 8.343], [-11.214, 8.498, 8.343], [-0.701, 13.354, 8.343], [-3.855, 10.319, 8.343], [-7.009, 7.284, 8.343], [-12.265, -3.035, 8.343], [-1.752, 1.821, 8.343], [-4.906, -1.214, 8.343], [-8.06, -4.249, 8.343], [-13.317, 1.214, 8.343], [-2.804, 6.07, 8.343], [-5.958, 3.035, 8.343], [-9.112, 0.0, 8.343], [0.0, 0.0, 7.523], [-1.051, 4.249, 7.523], [-4.205, 1.214, 7.523], [-7.359, -1.821, 7.523], [-10.513, -4.856, 7.523], [-2.103, 8.498, 7.523], [-5.257, 5.463, 7.523], [-8.411, 2.428, 7.523], [-11.564, -0.607, 7.523], [-3.154, 12.747, 7.523], [-6.308, 9.712, 7.523], [-9.462, 6.677, 7.523], [-12.616, 3.642, 7.523], [-11.915, 6.07, 7.0], [-12.966, -5.463, 7.0], [-2.453, -0.607, 7.0], [-5.607, 12.14, 7.0], [-8.761, 9.105, 7.0], [-0.35, 6.677, 7.0], [-3.504, 3.642, 7.0], [-6.658, 0.607, 7.0], [-9.812, -2.428, 7.0], [-1.402, 10.926, 7.0], [-4.556, 7.891, 7.0], [-7.71, 4.856, 7.0], [-10.864, 1.821, 7.0]]}, "structure_after_dft": {"cell_A": [[0.0, 15.782, 0.0], [-13.667, -7.891, 0.0], [0.0, 0.0, 28.898]], "symbols": ["I", "Pb", "I", "I", "Pb", "I", "I", "Pb", "I", "I", "Pb", "I", "I", "Pb", "I", "I", "Pb", "I", "I", "Pb", "I", "I", "Pb", "I", "I", "Pb", "I", "I", "Pb", "I", "I", "Pb", "I", "I", "Pb", "I", "Al", "Al", "Al", "Al", "Al", "Al", "Al", "Al", "Al", "Al", "Al", "Al", "Al", "Au", "Au", "Au", "Au", "Au", "Au", "Au", "Au", "Au", "Au", "Au", "Au", "Au", "Al", "Al", "Al", "Al", "Al", "Al", "Al", "Al", "Al", "Al", "Al", "Al", "Al", "Al", "Al", "Al", "Al", "Al", "Al", "Al", "Al", "Al", "Al", "Al", "Al", "Al", "Au", "Au", "Au", "Au", "Au", "Au", "Au", "Au", "Au", "Au", "Au", "Au", "Au", "Al", "Al", "Al", "Al", "Al", "Al", "Al", "Al", "Al", "Al", "Al", "Al", "Al", "Al", "Al", "Al", "Al", "Al", "Al", "Al", "Al", "Al", "Al", "Al", "Al", "Al", "Au", "Au", "Au", "Au", "Au", "Au", "Au", "Au", "Au", "Au", "Au", "Au", "Au", "Al", "Al", "Al", "Al", "Al", "Al", "Al", "Al", "Al", "Al", "Al", "Al", "Al"], "positions_A": [[-21.382, -0.007, 21.738], [-21.417, 2.575, 19.828], [-19.192, 1.26, 17.874], [-16.818, -0.034, 21.789], [-16.812, 2.491, 19.804], [-14.505, 1.142, 17.963], [-19.08, 3.895, 21.642], [-19.05, 6.522, 19.775], [-16.769, 5.118, 17.833], [-21.249, 7.789, 21.728], [-21.308, 10.451, 19.872], [-18.956, 9.199, 17.895], [-14.574, 3.803, 21.702], [-14.484, 6.46, 19.832], [-12.207, 5.068, 17.971], [-16.775, 7.77, 21.701], [-16.739, 10.463, 19.893], [-14.474, 9.112, 17.975], [-19.038, 11.806, 21.766], [-19.079, 14.407, 19.878], [-16.766, 13.111, 18.023], [-9.922, 3.805, 21.768], [-9.979, 6.47, 19.901], [-7.689, 5.2, 18.007], [-12.303, 7.728, 21.797], [-12.261, 10.432, 19.958], [-10.054, 9.107, 18.004], [-14.526, 11.752, 21.882], [-14.504, 14.364, 19.96], [-12.246, 13.045, 18.055], [-9.962, 11.748, 21.821], [-9.958, 14.381, 19.914], [-7.702, 13.153, 17.868], [-12.188, 15.662, 21.853], [-12.224, 18.26, 19.898], [-9.916, 16.996, 18.006], [-0.021, 0.001, 14.827], [-1.06, 4.233, 14.829], [-4.223, 1.194, 14.853], [-7.378, -1.849, 14.863], [-10.525, -4.862, 14.818], [-2.106, 8.483, 14.838], [-5.255, 5.442, 14.79], [-8.43, 2.402, 14.783], [-11.588, -0.627, 14.816], [-3.169, 12.737, 14.866], [-6.306, 9.699, 14.854], [-9.473, 6.673, 14.774], [-12.641, 3.632, 14.81], [-3.514, 3.612, 14.254], [-4.549, 7.866, 14.249], [-7.72, 4.834, 14.24], [-10.896, 1.81, 14.248], [-0.366, 6.659, 14.255], [-5.615, 12.122, 14.261], [-8.755, 9.099, 14.253], [-11.932, 6.078, 14.246], [-1.42, 10.921, 14.257], [-6.687, 0.574, 14.254], [-9.832, -2.443, 14.253], [-12.974, -5.467, 14.254], [-2.472, -0.612, 14.259], [-1.761, 1.807, 13.592], [-2.802, 6.045, 13.588], [-5.961, 3.0, 13.595], [-9.136, -0.027, 13.596], [-12.282, -3.046, 13.583], [-3.865, 10.307, 13.607], [-7.004, 7.279, 13.598], [-10.188, 4.237, 13.597], [-13.345, 1.196, 13.59], [-4.92, -1.235, 13.611], [-8.064, -4.253, 13.6], [-11.224, 8.506, 13.592], [-0.727, 13.349, 13.604], [-11.915, 6.07, 11.663], [-12.966, -5.463, 11.663], [-2.453, -0.607, 11.663], [-5.607, 12.14, 11.663], [-8.761, 9.105, 11.663], [-0.35, 6.677, 11.663], [-3.504, 3.642, 11.663], [-6.658, 0.607, 11.663], [-9.812, -2.428, 11.663], [-1.402, 10.926, 11.663], [-4.556, 7.891, 11.663], [-7.71, 4.856, 11.663], [-10.864, 1.821, 11.663], [-1.752, 1.821, 10.955], [-2.804, 6.07, 10.955], [-5.958, 3.035, 10.955], [-9.112, 0.0, 10.955], [-12.265, -3.035, 10.955], [-3.855, 10.319, 10.955], [-7.009, 7.284, 10.955], [-10.163, 4.249, 10.955], [-13.317, 1.214, 10.955], [-4.906, -1.214, 10.955], [-8.06, -4.249, 10.955], [-11.214, 8.498, 10.955], [-0.701, 13.354, 10.955], [0.0, 0.0, 10.224], [-1.051, 4.249, 10.224], [-4.205, 1.214, 10.224], [-7.359, -1.821, 10.224], [-10.513, -4.856, 10.224], [-2.103, 8.498, 10.224], [-5.257, 5.463, 10.224], [-8.411, 2.428, 10.224], [-11.564, -0.607, 10.224], [-3.154, 12.747, 10.224], [-6.308, 9.712, 10.224], [-9.462, 6.677, 10.224], [-12.616, 3.642, 10.224], [-10.163, 4.249, 8.309], [-11.214, 8.498, 8.309], [-0.701, 13.354, 8.309], [-3.855, 10.319, 8.309], [-7.009, 7.284, 8.309], [-12.265, -3.035, 8.309], [-1.752, 1.821, 8.309], [-4.906, -1.214, 8.309], [-8.06, -4.249, 8.309], [-13.317, 1.214, 8.309], [-2.804, 6.07, 8.309], [-5.958, 3.035, 8.309], [-9.112, 0.0, 8.309], [0.0, 0.0, 7.641], [-1.051, 4.249, 7.641], [-4.205, 1.214, 7.641], [-7.359, -1.821, 7.641], [-10.513, -4.856, 7.641], [-2.103, 8.498, 7.641], [-5.257, 5.463, 7.641], [-8.411, 2.428, 7.641], [-11.564, -0.607, 7.641], [-3.154, 12.747, 7.641], [-6.308, 9.712, 7.641], [-9.462, 6.677, 7.641], [-12.616, 3.642, 7.641], [-11.915, 6.07, 7.079], [-12.966, -5.463, 7.079], [-2.453, -0.607, 7.079], [-5.607, 12.14, 7.079], [-8.761, 9.105, 7.079], [-0.35, 6.677, 7.079], [-3.504, 3.642, 7.079], [-6.658, 0.607, 7.079], [-9.812, -2.428, 7.079], [-1.402, 10.926, 7.079], [-4.556, 7.891, 7.079], [-7.71, 4.856, 7.079], [-10.864, 1.821, 7.079]]}}, {"contact_thickness": "12 planes", "contact_strains": [0.0324, 0.0324], "area_A2": 215.69, "weight": 0.5, "values": {"electron_barrier_eV": -0.177, "hole_barrier_eV": 2.631, "work_function_of_slab_underside_eV": 4.45, "vacuum_level_change_on_adding_sheet_eV": -0.38, "rigid_work_of_separation_J_per_m2": 0.268, "spacing_between_outer_planes_A": 3.158}, "largest_force_eV_per_A": 0.009, "structure_from_learned_potential": {"cell_A": [[0.0, 15.782, 0.0], [-13.667, -7.891, 0.0], [0.0, 0.0, 32.297]], "symbols": ["I", "Pb", "I", "I", "Pb", "I", "I", "Pb", "I", "I", "Pb", "I", "I", "Pb", "I", "I", "Pb", "I", "I", "Pb", "I", "I", "Pb", "I", "I", "Pb", "I", "I", "Pb", "I", "I", "Pb", "I", "I", "Pb", "I", "Al", "Al", "Al", "Al", "Al", "Al", "Al", "Al", "Al", "Al", "Al", "Al", "Al", "Au", "Au", "Au", "Au", "Au", "Au", "Au", "Au", "Au", "Au", "Au", "Au", "Au", "Al", "Al", "Al", "Al", "Al", "Al", "Al", "Al", "Al", "Al", "Al", "Al", "Al", "Al", "Al", "Al", "Al", "Al", "Al", "Al", "Al", "Al", "Al", "Al", "Al", "Al", "Au", "Au", "Au", "Au", "Au", "Au", "Au", "Au", "Au", "Au", "Au", "Au", "Au", "Al", "Al", "Al", "Al", "Al", "Al", "Al", "Al", "Al", "Al", "Al", "Al", "Al", "Al", "Al", "Al", "Al", "Al", "Al", "Al", "Al", "Al", "Al", "Al", "Al", "Al", "Au", "Au", "Au", "Au", "Au", "Au", "Au", "Au", "Au", "Au", "Au", "Au", "Au", "Al", "Al", "Al", "Al", "Al", "Al", "Al", "Al", "Al", "Al", "Al", "Al", "Al", "Al", "Al", "Al", "Al", "Al", "Al", "Al", "Al", "Al", "Al", "Al", "Al", "Al", "Au", "Au", "Au", "Au", "Au", "Au", "Au", "Au", "Au", "Au", "Au", "Au", "Au", "Al", "Al", "Al", "Al", "Al", "Al", "Al", "Al", "Al", "Al", "Al", "Al", "Al"], "positions_A": [[-21.385, 0.012, 25.176], [-21.407, 2.609, 23.3], [-19.2, 1.302, 21.317], [-16.797, -0.032, 25.254], [-16.81, 2.505, 23.299], [-14.535, 1.147, 21.386], [-19.068, 3.91, 25.146], [-19.038, 6.525, 23.255], [-16.773, 5.098, 21.28], [-21.247, 7.788, 25.187], [-21.281, 10.454, 23.339], [-18.915, 9.174, 21.317], [-14.556, 3.805, 25.178], [-14.49, 6.46, 23.29], [-12.22, 5.041, 21.406], [-16.759, 7.784, 25.166], [-16.716, 10.466, 23.318], [-14.46, 9.058, 21.365], [-18.985, 11.816, 25.2], [-19.061, 14.425, 23.336], [-16.77, 13.125, 21.441], [-9.913, 3.802, 25.192], [-9.981, 6.485, 23.356], [-7.666, 5.215, 21.484], [-12.3, 7.763, 25.22], [-12.259, 10.458, 23.359], [-10.028, 9.13, 21.451], [-14.513, 11.753, 25.297], [-14.501, 14.368, 23.39], [-12.237, 13.078, 21.441], [-9.976, 11.763, 25.249], [-9.967, 14.394, 23.346], [-7.662, 13.184, 21.293], [-12.181, 15.66, 25.282], [-12.235, 18.261, 23.346], [-9.873, 17.024, 21.462], [-0.019, 0.007, 18.278], [-1.054, 4.228, 18.278], [-4.22, 1.185, 18.311], [-7.374, -1.862, 18.319], [-10.523, -4.867, 18.276], [-2.099, 8.473, 18.287], [-5.243, 5.429, 18.238], [-8.433, 2.382, 18.237], [-11.589, -0.641, 18.272], [-3.165, 12.733, 18.312], [-6.292, 9.692, 18.31], [-9.467, 6.67, 18.226], [-12.645, 3.631, 18.259], [-3.505, 3.595, 17.714], [-4.536, 7.845, 17.707], [-7.716, 4.816, 17.703], [-10.906, 1.8, 17.706], [-0.361, 6.646, 17.724], [-5.607, 12.108, 17.719], [-8.741, 9.092, 17.709], [-11.924, 6.081, 17.7], [-1.416, 10.914, 17.714], [-6.693, 0.558, 17.708], [-9.835, -2.453, 17.72], [-12.963, -5.466, 17.713], [-2.467, -0.614, 17.719], [-1.751, 1.799, 16.925], [-2.794, 6.029, 16.921], [-5.956, 2.982, 16.932], [-9.142, -0.035, 16.932], [-12.276, -3.047, 16.914], [-3.862, 10.296, 16.943], [-6.994, 7.268, 16.938], [-10.189, 4.232, 16.931], [-13.353, 1.188, 16.923], [-4.916, -1.242, 16.952], [-8.057, -4.253, 16.938], [-11.211, 8.51, 16.925], [-0.725, 13.349, 16.942], [-11.915, 6.07, 15.102], [-12.966, -5.463, 15.102], [-2.453, -0.607, 15.102], [-5.607, 12.14, 15.102], [-8.761, 9.105, 15.102], [-0.35, 6.677, 15.102], [-3.504, 3.642, 15.102], [-6.658, 0.607, 15.102], [-9.812, -2.428, 15.102], [-1.402, 10.926, 15.102], [-4.556, 7.891, 15.102], [-7.71, 4.856, 15.102], [-10.864, 1.821, 15.102], [-1.752, 1.821, 14.336], [-2.804, 6.07, 14.336], [-5.958, 3.035, 14.336], [-9.112, 0.0, 14.336], [-12.265, -3.035, 14.336], [-3.855, 10.319, 14.336], [-7.009, 7.284, 14.336], [-10.163, 4.249, 14.336], [-13.317, 1.214, 14.336], [-4.906, -1.214, 14.336], [-8.06, -4.249, 14.336], [-11.214, 8.498, 14.336], [-0.701, 13.354, 14.336], [0.0, 0.0, 13.518], [-1.051, 4.249, 13.518], [-4.205, 1.214, 13.518], [-7.359, -1.821, 13.518], [-10.513, -4.856, 13.518], [-2.103, 8.498, 13.518], [-5.257, 5.463, 13.518], [-8.411, 2.428, 13.518], [-11.564, -0.607, 13.518], [-3.154, 12.747, 13.518], [-6.308, 9.712, 13.518], [-9.462, 6.677, 13.518], [-12.616, 3.642, 13.518], [-10.163, 4.249, 11.739], [-11.214, 8.498, 11.739], [-0.701, 13.354, 11.739], [-3.855, 10.319, 11.739], [-7.009, 7.284, 11.739], [-12.265, -3.035, 11.739], [-1.752, 1.821, 11.739], [-4.906, -1.214, 11.739], [-8.06, -4.249, 11.739], [-13.317, 1.214, 11.739], [-2.804, 6.07, 11.739], [-5.958, 3.035, 11.739], [-9.112, 0.0, 11.739], [0.0, 0.0, 10.929], [-1.051, 4.249, 10.929], [-4.205, 1.214, 10.929], [-7.359, -1.821, 10.929], [-10.513, -4.856, 10.929], [-2.103, 8.498, 10.929], [-5.257, 5.463, 10.929], [-8.411, 2.428, 10.929], [-11.564, -0.607, 10.929], [-3.154, 12.747, 10.929], [-6.308, 9.712, 10.929], [-9.462, 6.677, 10.929], [-12.616, 3.642, 10.929], [-11.915, 6.07, 10.139], [-12.966, -5.463, 10.139], [-2.453, -0.607, 10.139], [-5.607, 12.14, 10.139], [-8.761, 9.105, 10.139], [-0.35, 6.677, 10.139], [-3.504, 3.642, 10.139], [-6.658, 0.607, 10.139], [-9.812, -2.428, 10.139], [-1.402, 10.926, 10.139], [-4.556, 7.891, 10.139], [-7.71, 4.856, 10.139], [-10.864, 1.821, 10.139], [-8.411, 2.428, 8.339], [-9.462, 6.677, 8.339], [-12.616, 3.642, 8.339], [-2.103, 8.498, 8.339], [-5.257, 5.463, 8.339], [-10.513, -4.856, 8.339], [0.0, 0.0, 8.339], [-3.154, 12.747, 8.339], [-6.308, 9.712, 8.339], [-11.564, -0.607, 8.339], [-1.051, 4.249, 8.339], [-4.205, 1.214, 8.339], [-7.359, -1.821, 8.339], [-11.915, 6.07, 7.523], [-12.966, -5.463, 7.523], [-2.453, -0.607, 7.523], [-5.607, 12.14, 7.523], [-8.761, 9.105, 7.523], [-0.35, 6.677, 7.523], [-3.504, 3.642, 7.523], [-6.658, 0.607, 7.523], [-9.812, -2.428, 7.523], [-1.402, 10.926, 7.523], [-4.556, 7.891, 7.523], [-7.71, 4.856, 7.523], [-10.864, 1.821, 7.523], [-10.163, 4.249, 7.0], [-11.214, 8.498, 7.0], [-0.701, 13.354, 7.0], [-3.855, 10.319, 7.0], [-7.009, 7.284, 7.0], [-12.265, -3.035, 7.0], [-1.752, 1.821, 7.0], [-4.906, -1.214, 7.0], [-8.06, -4.249, 7.0], [-13.317, 1.214, 7.0], [-2.804, 6.07, 7.0], [-5.958, 3.035, 7.0], [-9.112, 0.0, 7.0]]}, "structure_after_dft": {"cell_A": [[0.0, 15.782, 0.0], [-13.667, -7.891, 0.0], [0.0, 0.0, 32.297]], "symbols": ["I", "Pb", "I", "I", "Pb", "I", "I", "Pb", "I", "I", "Pb", "I", "I", "Pb", "I", "I", "Pb", "I", "I", "Pb", "I", "I", "Pb", "I", "I", "Pb", "I", "I", "Pb", "I", "I", "Pb", "I", "I", "Pb", "I", "Al", "Al", "Al", "Al", "Al", "Al", "Al", "Al", "Al", "Al", "Al", "Al", "Al", "Au", "Au", "Au", "Au", "Au", "Au", "Au", "Au", "Au", "Au", "Au", "Au", "Au", "Al", "Al", "Al", "Al", "Al", "Al", "Al", "Al", "Al", "Al", "Al", "Al", "Al", "Al", "Al", "Al", "Al", "Al", "Al", "Al", "Al", "Al", "Al", "Al", "Al", "Al", "Au", "Au", "Au", "Au", "Au", "Au", "Au", "Au", "Au", "Au", "Au", "Au", "Au", "Al", "Al", "Al", "Al", "Al", "Al", "Al", "Al", "Al", "Al", "Al", "Al", "Al", "Al", "Al", "Al", "Al", "Al", "Al", "Al", "Al", "Al", "Al", "Al", "Al", "Al", "Au", "Au", "Au", "Au", "Au", "Au", "Au", "Au", "Au", "Au", "Au", "Au", "Au", "Al", "Al", "Al", "Al", "Al", "Al", "Al", "Al", "Al", "Al", "Al", "Al", "Al", "Al", "Al", "Al", "Al", "Al", "Al", "Al", "Al", "Al", "Al", "Al", "Al", "Al", "Au", "Au", "Au", "Au", "Au", "Au", "Au", "Au", "Au", "Au", "Au", "Au", "Au", "Al", "Al", "Al", "Al", "Al", "Al", "Al", "Al", "Al", "Al", "Al", "Al", "Al"], "positions_A": [[-21.367, 0.011, 25.191], [-21.406, 2.58, 23.273], [-19.18, 1.254, 21.319], [-16.81, -0.018, 25.232], [-16.8, 2.496, 23.244], [-14.475, 1.15, 21.423], [-19.065, 3.903, 25.078], [-19.046, 6.528, 23.212], [-16.758, 5.124, 21.26], [-21.236, 7.781, 25.17], [-21.304, 10.457, 23.332], [-18.961, 9.216, 21.346], [-14.579, 3.817, 25.148], [-14.48, 6.47, 23.279], [-12.191, 5.083, 21.432], [-16.779, 7.77, 25.142], [-16.737, 10.472, 23.348], [-14.475, 9.13, 21.431], [-19.033, 11.81, 25.222], [-19.072, 14.412, 23.334], [-16.758, 13.123, 21.481], [-9.912, 3.813, 25.233], [-9.97, 6.477, 23.367], [-7.686, 5.205, 21.468], [-12.307, 7.731, 25.246], [-12.254, 10.438, 23.411], [-10.051, 9.104, 21.464], [-14.522, 11.755, 25.331], [-14.494, 14.369, 23.414], [-12.243, 13.046, 21.507], [-9.945, 11.754, 25.263], [-9.955, 14.385, 23.36], [-7.702, 13.155, 21.306], [-12.176, 15.669, 25.302], [-12.214, 18.272, 23.362], [-9.913, 17.006, 21.466], [-0.011, 0.009, 18.247], [-1.05, 4.241, 18.259], [-4.209, 1.202, 18.273], [-7.369, -1.841, 18.282], [-10.519, -4.85, 18.247], [-2.099, 8.488, 18.259], [-5.243, 5.448, 18.221], [-8.42, 2.408, 18.213], [-11.582, -0.621, 18.247], [-3.161, 12.744, 18.29], [-6.299, 9.71, 18.274], [-9.466, 6.683, 18.207], [-12.635, 3.636, 18.234], [-3.503, 3.619, 17.663], [-4.542, 7.872, 17.656], [-7.71, 4.842, 17.649], [-10.888, 1.816, 17.656], [-0.359, 6.665, 17.665], [-5.608, 12.13, 17.669], [-8.747, 9.108, 17.662], [-11.922, 6.084, 17.653], [-1.412, 10.926, 17.666], [-6.677, 0.583, 17.661], [-9.826, -2.432, 17.662], [-12.964, -5.459, 17.664], [-2.46, -0.605, 17.666], [-1.75, 1.816, 16.943], [-2.795, 6.05, 16.938], [-5.952, 3.009, 16.952], [-9.129, -0.017, 16.951], [-12.274, -3.037, 16.931], [-3.858, 10.314, 16.965], [-6.998, 7.285, 16.957], [-10.178, 4.244, 16.956], [-13.337, 1.202, 16.941], [-4.91, -1.227, 16.97], [-8.059, -4.244, 16.954], [-11.214, 8.513, 16.945], [-0.718, 13.354, 16.961], [-11.915, 6.07, 15.071], [-12.966, -5.463, 15.071], [-2.453, -0.607, 15.071], [-5.607, 12.14, 15.071], [-8.761, 9.105, 15.071], [-0.35, 6.677, 15.071], [-3.504, 3.642, 15.071], [-6.658, 0.607, 15.071], [-9.812, -2.428, 15.071], [-1.402, 10.926, 15.071], [-4.556, 7.891, 15.071], [-7.71, 4.856, 15.071], [-10.864, 1.821, 15.071], [-1.752, 1.821, 14.32], [-2.804, 6.07, 14.32], [-5.958, 3.035, 14.32], [-9.112, 0.0, 14.32], [-12.265, -3.035, 14.32], [-3.855, 10.319, 14.32], [-7.009, 7.284, 14.32], [-10.163, 4.249, 14.32], [-13.317, 1.214, 14.32], [-4.906, -1.214, 14.32], [-8.06, -4.249, 14.32], [-11.214, 8.498, 14.32], [-0.701, 13.354, 14.32], [0.0, 0.0, 13.552], [-1.051, 4.249, 13.552], [-4.205, 1.214, 13.552], [-7.359, -1.821, 13.552], [-10.513, -4.856, 13.552], [-2.103, 8.498, 13.552], [-5.257, 5.463, 13.552], [-8.411, 2.428, 13.552], [-11.564, -0.607, 13.552], [-3.154, 12.747, 13.552], [-6.308, 9.712, 13.552], [-9.462, 6.677, 13.552], [-12.616, 3.642, 13.552], [-10.163, 4.249, 11.709], [-11.214, 8.498, 11.709], [-0.701, 13.354, 11.709], [-3.855, 10.319, 11.709], [-7.009, 7.284, 11.709], [-12.265, -3.035, 11.709], [-1.752, 1.821, 11.709], [-4.906, -1.214, 11.709], [-8.06, -4.249, 11.709], [-13.317, 1.214, 11.709], [-2.804, 6.07, 11.709], [-5.958, 3.035, 11.709], [-9.112, 0.0, 11.709], [0.0, 0.0, 10.944], [-1.051, 4.249, 10.944], [-4.205, 1.214, 10.944], [-7.359, -1.821, 10.944], [-10.513, -4.856, 10.944], [-2.103, 8.498, 10.944], [-5.257, 5.463, 10.944], [-8.411, 2.428, 10.944], [-11.564, -0.607, 10.944], [-3.154, 12.747, 10.944], [-6.308, 9.712, 10.944], [-9.462, 6.677, 10.944], [-12.616, 3.642, 10.944], [-11.915, 6.07, 10.181], [-12.966, -5.463, 10.181], [-2.453, -0.607, 10.181], [-5.607, 12.14, 10.181], [-8.761, 9.105, 10.181], [-0.35, 6.677, 10.181], [-3.504, 3.642, 10.181], [-6.658, 0.607, 10.181], [-9.812, -2.428, 10.181], [-1.402, 10.926, 10.181], [-4.556, 7.891, 10.181], [-7.71, 4.856, 10.181], [-10.864, 1.821, 10.181], [-8.411, 2.428, 8.317], [-9.462, 6.677, 8.317], [-12.616, 3.642, 8.317], [-2.103, 8.498, 8.317], [-5.257, 5.463, 8.317], [-10.513, -4.856, 8.317], [0.0, 0.0, 8.317], [-3.154, 12.747, 8.317], [-6.308, 9.712, 8.317], [-11.564, -0.607, 8.317], [-1.051, 4.249, 8.317], [-4.205, 1.214, 8.317], [-7.359, -1.821, 8.317], [-11.915, 6.07, 7.592], [-12.966, -5.463, 7.592], [-2.453, -0.607, 7.592], [-5.607, 12.14, 7.592], [-8.761, 9.105, 7.592], [-0.35, 6.677, 7.592], [-3.504, 3.642, 7.592], [-6.658, 0.607, 7.592], [-9.812, -2.428, 7.592], [-1.402, 10.926, 7.592], [-4.556, 7.891, 7.592], [-7.71, 4.856, 7.592], [-10.864, 1.821, 7.592], [-10.163, 4.249, 7.012], [-11.214, 8.498, 7.012], [-0.701, 13.354, 7.012], [-3.855, 10.319, 7.012], [-7.009, 7.284, 7.012], [-12.265, -3.035, 7.012], [-1.752, 1.821, 7.012], [-4.906, -1.214, 7.012], [-8.06, -4.249, 7.012], [-13.317, 1.214, 7.012], [-2.804, 6.07, 7.012], [-5.958, 3.035, 7.012], [-9.112, 0.0, 7.012]]}}], "notes_on_the_results": {"notes": ["a negative electron barrier means that there is none, and its size is overstated, by up to 0.62 eV, since in the slab's own method, which has no spin–orbit coupling, that band begins to fill so much later"]}, "run_times": ["starting structure from the learned potential PET-MAD, 2 runs (153 to 192 atoms): 44 to 77 s each on 16 vCPUs (AMD EPYC).", "r²SCAN+rVV10 relaxation in our DFT code, 2 runs (153 to 192 atoms): 609 to 1,830 s each on 60 vCPUs (AMD EPYC).", "r²SCAN+rVV10 single point in our DFT code, 2 runs (153 to 192 atoms): 214 to 272 s each on 60 vCPUs (AMD EPYC).", "r²SCAN+rVV10 single points on the whole and its two parts in our DFT code, 2 runs (153 to 192 atoms): 423 to 740 s each on 60 vCPUs (AMD EPYC).", "HSE06 run on the free sheet of PbI₂ for its spin–orbit shifts, without the coupling, started from r²SCAN, in our DFT code (3 atoms): 760 s on 16 vCPUs (Intel Xeon).", "HSE06 run on the free sheet of PbI₂ for its spin–orbit shifts, with the coupling, started from r²SCAN, in our DFT code (3 atoms): 3,174 s on 16 vCPUs (Intel Xeon)."]}